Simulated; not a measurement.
{"formula": "K4MnSc3Te8", "space_group": "R-3m", "property": "orbital make-up of the electronic states", "method": {"name": "r²SCAN+rVV10, with Löwdin's projections of the states", "program": "our DFT code", "known_error": "In our tests on 61 crystals, our DFT code and VASP agreed within 0.05 eV on a centre and 1 point on a share nine times in ten, but another choice of orbitals often changes a share by 10 to 60% of itself, and typically moves a centre by 0.1 eV, or by 0.3 for an early metal's d and 0.7 for a metal's p."}, "notes": ["Our DFT code projects the states on free atoms' orbitals, made orthogonal by Löwdin's method, and our own script averages over energy, so counts and shares are approximate.", "A shell's centre is the mean energy of the middle 80% of its filled states, over all its element's atoms, and its marks are the means around their 10% and 90% points. Its count includes its share of the bonds, so a formally empty shell has one too.", "Energies are from the Fermi level, and states are counted down to −12 eV, or −17 for K 3p, Sc 3d, Te 5s and Te 5p. A shell may have gaps between its marks, so its centre is a mean and needn't be a level. Weight in a distant band can pull a mark far out, and the centre too.", "Densities of states are of both spins, and are converged to about 5%, except beside narrow peaks and in dips. Those at the Fermi level are averaged over about 0.1 eV, so beside a steep edge they take in its tail.", "The empty d shell of K isn't projected on, though those of Ca, Sr and Ba are. So the other atoms' figures take in part of that weight, and can read up to about a fifth higher than they would beside one of those three.", "The rest of the states lies in shells that aren't named, such as most elements' outer s, or in no orbital, as between the atoms. Most metals' empty p shells aren't projected on, so their neighbours' counts and shares take in part of that weight.", "The d shell of Sc is wide enough to take in part of the neighbours' states, so its weight in the filled states and at the Fermi level can be too high.", "These states are calculated without spin–orbit coupling, which would split Te 5p.", "The remaining notes are on the crystal's structure and ground state.", "r²SCAN+rVV10 can give a metal moments that are too large, or that the real one lacks, and can choose the wrong order."], "caution": "The crystal's structure or ground state is in some doubt; see the notes after the results.", "values": {"filled_shells": {"K 3p": {"electrons_per_atom": 6.0, "centre_eV": -14.23, "lower_mark_eV": -14.4, "upper_mark_eV": -14.1}, "Mn 3d": {"electrons_per_atom": 5.4, "centre_eV": -3.39, "lower_mark_eV": -3.9, "upper_mark_eV": -1.7}, "Sc 3d": {"electrons_per_atom": 1.6, "centre_eV": null, "lower_mark_eV": null, "upper_mark_eV": -1.1}, "Te 5s": {"electrons_per_atom": 1.8, "centre_eV": -10.52, "lower_mark_eV": -11.1, "upper_mark_eV": -9.8}, "Te 5p": {"electrons_per_atom": 4.9, "centre_eV": -2.09, "lower_mark_eV": -3.5, "upper_mark_eV": -0.8}}, "states_at_the_fermi_level_per_eV_per_atom": 0.2, "mean_states_per_eV_per_atom_in_ranges_from_the_fermi_level": {"−1.5 to 0 eV": 0.56, "−0.3 to 0 eV": 0.22, "0 to 0.3 eV": 0.21, "0 to 1.5 eV": 0.099}, "shares_at_the_fermi_level_percent": {"Te 5p": 79, "Mn 3d": 11, "Sc 3d": 6, "Te 5s": 1, "the rest": 3}, "states_at_the_fermi_level_per_eV_per_atom_of_its_element": {"Mn 3d": 0.35, "Sc 3d": 0.065, "Te 5s": 0.004, "Te 5p": 0.31}}, "structure": {"cell": {"a": 8.498, "c": 24.225}, "sites": [["K", "3a", 0, 0, 0], ["K", "9e", 0.5, 0, 0], ["Mn", "3b", 0, 0, 0.5], ["Sc", "9d", 0.5, 0, 0.5], ["Te", "6c", 0, 0, 0.2341], ["Te", "18h", 0.1643, 0.8357, 0.5655]], "relaxed_in": "r²SCAN+rVV10", "starting_structure": "a calculated one from the Alexandria database"}, "ground_state": {"method": "r²SCAN+rVV10", "program": "our DFT code", "energy_above_hull_meV_per_atom": 33, "magnetic_order": "ferromagnetic", "kind_of_order_is_decided_in_this_method": false}, "notes_on_the_results": {"notes": ["Part of Sc 3d lies far down, among the s bands, which pull its lower mark down to −6.7 eV, and can pull its centre too, which comes out at −2.10 eV, so neither is given as a value.", "Within 1.5 eV of the Fermi level the density of states, per eV and atom and averaged over about 0.1 eV, is highest (1.29) at the lower end of that range. Unaveraged, it is under 0.002, as in a gap or a very light band, from about +0.28 to +1.18 eV.", "The remaining notes are on the crystal's structure and ground state.", "The magnetic order is undecided, since the lowest states are too close to rank with confidence.", "The Mn ions lie on a symmetry axis and, by a rough count from the net moment, may have their d level partly filled. Uniform strains that split it led to no clearly lower state, but no run started from a Jahn–Teller distortion that alternates from ion to ion. So r²SCAN+rVV10 could have missed a gap that needs such a distortion, or an order of the orbitals or charges.", "The ground state's Fermi level lies about 0.3 eV below a gap of about 0.9 eV, with 1 hole between them for every 16 atoms."]}, "run_times": {"this_property": ["Our DFT code, r²SCAN+rVV10 single point with density of states (16 atoms, 5×5×5 k-mesh, 10×10×10 k-mesh for the density of states, spin-polarised): 2.4 min on 16 vCPUs (Intel Xeon)."]}}